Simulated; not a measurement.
{"formula": "Li2GaAlSi2O8·2H2O", "space_group": "P2_1", "property": "refractive index and optical absorption", "method": {"name": "r²SCAN by independent particles, moved to HSE06's gap, without excitons, local fields, phonons or spin–orbit coupling", "program": "dft", "known_error": "In our tests on 54 crystals with direct gaps over 1.2 eV, it missed the refractive index measured below the gap by 3% on average, while Abbe numbers were about a quarter too high, and absorption near the edge was often only half the measured."}, "notes": ["The onsets share the error of HSE06's gap. In our tests on 19 crystals other than halides to which it gave over 6 eV, HSE06 missed the measured gap, mostly an edge of absorption, by 0.65 eV on average, and was usually too narrow.", "The remaining notes are on the crystal's structure and ground state.", "The gap in r²SCAN is typically 20 to 30% too narrow, by our tests."], "values": {"refractive_index_at_long_wavelengths": 1.53, "electronic_permittivity": 2.33, "refractive_index_at_589_nm": 1.54, "refractive_index_at_589_nm_by_polarisation": {"at 9° from c": 1.53, "nearly perpendicular to the bc plane": 1.53, "along b": 1.55}, "birefringence_at_long_wavelengths": 0.024, "birefringence_at_589_nm": 0.024, "abbe_number": 74, "onset_of_direct_absorption_at_1_per_μm_eV": 7.36, "onset_above_band_gap_eV": 0.96, "onset_of_direct_absorption_at_10_per_μm_eV": 7.74, "direct_absorption_at_589_nm_per_μm": 0, "efficiency_of_an_ideal_solar_cell_0.5_μm_thick_by_direct_absorption_percent": 0.0}, "structure": {"cell": {"a": 8.148, "b": 4.983, "c": 10.566, "beta": 90.06}, "sites": [["Li", "2a", 0.1787, 0, 0.3085], ["Li", "2a", 0.314, 0.9974, 0.8114], ["Ga", "2a", 0.4161, 0.4942, 0.6531], ["Al", "2a", 0.0833, 0.4909, 0.1543], ["H", "2a", 0.0453, 0.878, 0.5163], ["H", "2a", 0.1675, 0.1278, 0.5191], ["H", "2a", 0.3309, 0.1165, 0.028], ["H", "2a", 0.454, 0.8705, 0.0194], ["Si", "2a", 0.1254, 0.4897, 0.8579], ["Si", "2a", 0.3704, 0.4915, 0.3549], ["O", "2a", 0.0425, 0.8315, 0.1832], ["O", "2a", 0.0764, 0.0442, 0.4743], ["O", "2a", 0.1017, 0.8083, 0.8282], ["O", "2a", 0.1642, 0.4297, 0.0051], ["O", "2a", 0.2234, 0.3737, 0.2671], ["O", "2a", 0.2771, 0.371, 0.7751], ["O", "2a", 0.3259, 0.4169, 0.5003], ["O", "2a", 0.3873, 0.813, 0.33], ["O", "2a", 0.4177, 0.0348, 0.9783], ["O", "2a", 0.455, 0.8507, 0.6838]], "relaxed_in": "r²SCAN", "starting_structure": "a calculated one from the Materials Project"}, "ground_state": {"method": "r²SCAN", "program": "dft", "energy_above_hull_meV_per_atom": 8, "magnetic_order": "none"}, "notes_on_the_results": {"notes": ["Every transition is moved up by 1.19 eV, which makes the least direct gap 6.47 eV, as in HSE06. The band gap in HSE06 is 6.41 eV, and without phonons nothing is absorbed between the two.", "The transition across r²SCAN's least direct gap, at Γ, is forbidden or nearly so: its Kane energy 2|p|²/m is under 0.01 eV. The first transition at that point whose mean Kane energy is 1 eV or more lies 0.95 eV higher.", "Direct absorption that is under 1 per μm, but can still matter in a thick piece, begins at the least direct gap of 6.47 eV.", "Some polarisation reaches 1 per μm at 7.23 eV, and at 7.41 eV all of them do, a spread of 0.17 eV. The first polarisation lies at 24° from a and the last along c, 65° apart."]}, "run_times": {"this_property": ["HSE06 single point with band energies (40 atoms, 18 k-points, bands at 7 k-points): 50 s on 16 vCPUs (Intel Xeon).", "r²SCAN single point with independent-particle optics (40 atoms, 48 k-points, 24-point k-mesh for the optics, 195 bands, k·p interpolation between the k-points): 66 s on 16 vCPUs (Intel Xeon).", "r²SCAN single point with independent-particle optics (40 atoms, 48 k-points, 1 k-point for the optics, 68 empty bands): 33 s on 16 vCPUs (Intel Xeon).", "Together these used 40 vCPU-minutes."]}}